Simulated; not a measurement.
{"formula": "IrCuZn2", "space_group": "Cmmm", "property": "Bader charges", "method": {"name": "r²SCAN, with Bader's analysis of the density", "program": "our DFT code", "known_error": "In our tests on over 100 crystals, our DFT code's and VASP's mean charges of an element differed by 0.01 e in the median, and by about 0.3 e at most, in perchlorates, where our DFT code's match a calculation with all the electrons."}, "notes": ["A Bader charge is not an oxidation state: in a salt it's usually smaller, and in an alloy it also counts how the atoms share the space.", "Our own script averages the atoms' charges, and gives any maximum of the density on a bond between two like atoms of a non-metal or metalloid to those atoms.", "Electrons between the atoms, as in an electride, count as an atom's unless the density has a maximum there.", "The values leave out spin–orbit coupling."], "structure": {"cell": {"a": 5.507, "b": 6.456, "c": 2.954}, "sites": [["Ir", "2a", 0, 0, 0], ["Cu", "2b", 0.5, 0, 0], ["Zn", "4f", 0.25, 0.25, 0.5]], "relaxed_in": "r²SCAN", "starting_structure": "a calculated one from the Alexandria database"}, "values": {"mean_charges_e": {"Ir": -0.88, "Cu": 0.02, "Zn": 0.43}, "mean_basin_volumes_Å3": {"Ir": 18.6, "Cu": 12.2, "Zn": 10.8}}, "ground_state": {"method": "r²SCAN", "program": "our DFT code", "energy_above_hull_meV_per_atom": 0, "magnetic_order": "none"}, "run_times": {"this_property": ["Our DFT code, r²SCAN single point with Bader charges (4 atoms, 4,096 k-points): 33 s on 4 vCPUs (AMD EPYC)."]}}